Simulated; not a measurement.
{"material": "amorphous Al₀.₆Zr₀.₄O₁.₇ on monolayer MoSe₂", "family": "amorphous insulators on monolayer channels", "design": {"channel": "MoSe2", "host": "Al", "guest": "Zr", "share": 0.4, "nitrogen": 0}, "what": "one periodic stack of amorphous Al₀.₆Zr₀.₄O₁.₇ and monolayer MoSe₂, with two interfaces", "formula": "Al30Mo12Zr20H8O89Se24", "method": "A stack is periodic, with one perfect trigonal prismatic sheet of 12 formula units between the two faces of a film of the insulator. The film was melted and quenched alone by the learned potential PET-MAD, with every mass set to 25 u, and four hydrogens on each face, which extra anions balance (two H₂O in an oxide). Restraints kept it within 21 Å, the anions apart, and each hydrogen on an anion near its face. That potential, with D3's dispersion, laid the sheet on the film and set the stack's height. Then r²SCAN+rVV10 relaxed its atoms for up to about eight steps at Γ, and r²SCAN at one other k-point lined up the sheet and the film's middle by the potentials at their atoms. The insulator's edges are medians over 6 cells of the glass alone, which PET-MAD quenched and r²SCAN relaxed. They are from PBE0 with 1/ε∞ of exact exchange, in one snapshot of PET-MAD's zero-point and 300 K vibrations. The sheet is cut from the 2H crystal, as r²SCAN+rVV10 relaxes that. Its edges are the free sheet's in HSE06, each moved as spin–orbit coupling moves r²SCAN's. The code is our DFT code, but for the crystal, the spin–orbit shifts and the glass's ε∞, which are VASP's.", "check_against_measurements": {"summary": "This method failed its check, against 20 barriers for holes by photoemission on MoS₂ and WS₂ of one or more layers. A change of insulator was 1.31 eV off (root mean square), where 0.5 was allowed and predicting no change gives 1.28. The values were 1.0 eV off, and the worst, one each of TiO₂ and ZnO, 2.5 eV. Three changes of channel on silica were 0.95 eV off, against 0.57. Six conduction edges by internal photoemission were from 0.4 eV too low to 1.4 eV too high. These figures are from before hydrogen was tethered to the anions in the melt. The channel's gap, which the barrier for electrons subtracts, is unchecked, as are the density, the permittivity and the bonds.", "properties": {}}, "caveats": ["The barriers rest on the dipoles of the film's faces, which the potential and the assumed amount of hydrogen set, and the standard errors leave that out. The potential feels no long-range field, and nothing keeps a film unpolarised. So a stack's barriers are for the film's middle, between faces whose own can differ by 2 eV. An insulator that is grown on a sheet may meet it quite differently, and its screening of the sheet's gap isn't included.", "A stack has a gap if r²SCAN gives it over 0.3 eV at its one k-point. The others are averaged in, and the mean is unsound if they are the majority.", "By our own rule, a cell is partly crystallised if its cations' strongest Bragg peak is over half a perfect crystal's. Glassy ones have 0.15 to 0.4 of it, and some lie between.", "The hybrid's gaps of these glasses can miss those of real films by about 2 eV either way. Silica's is 9.9 eV against a measured 8.9 (Afanas'ev and Stesmans, 2000).", "The quick quench leaves defects in some films, such as molecules of water, or silicon with under four anions."], "this_stack": {"electron_barrier_ev": 2.264, "hole_barrier_ev": 2.573, "r2scan_gap_at_one_k_point_ev": 1.984}, "mean_of_all_stacks": {"electron_barrier_ev": 1.943, "hole_barrier_ev": 2.895, "percent_with_a_gap": 100.0}, "partly_crystallised": false, "strongest_bragg_peak_of_the_cations": 0.207, "closest_pair_across_without_hydrogen": {"atoms": "Se–O", "angstrom": 2.99}, "hydrogens_on_no_anion": 0, "oxygens_with_two_or_more_hydrogens": 0, "quench_ps": 13.8, "structure_from_learned_potential": {"lattice_angstrom": [[11.46, 0.0, 0.0], [-5.73, 9.924, 0.0], [0.0, 0.0, 25.646]], "sites_fractional": [["Mo", 0.1711, 0.6572, 0.0613], ["Se", 0.8371, 0.3252, 0.9974], ["Se", 0.8366, 0.324, 0.1267], ["Mo", 0.3376, 0.9898, 0.0609], ["Se", 0.0021, 0.656, 0.9977], ["Se", 0.0051, 0.6588, 0.1255], ["Mo", 0.1715, 0.1574, 0.0605], ["Se", 0.8375, 0.8242, 0.996], ["Se", 0.8371, 0.8247, 0.125], ["Mo", 0.3381, 0.4911, 0.061], ["Se", 0.0041, 0.1589, 0.9965], ["Se", 0.0048, 0.1568, 0.1244], ["Mo", 0.5036, 0.8239, 0.0604], ["Se", 0.1703, 0.4904, 0.9969], ["Se", 0.1721, 0.4907, 0.1261], ["Mo", 0.5028, 0.3231, 0.0613], ["Se", 0.1707, 0.9897, 0.996], ["Se", 0.1713, 0.9912, 0.1253], ["Mo", 0.6705, 0.6583, 0.0606], ["Se", 0.3383, 0.3247, 0.996], ["Se", 0.3362, 0.3237, 0.1254], ["Mo", 0.8369, 0.9909, 0.0605], ["Se", 0.504, 0.6572, 0.9958], ["Se", 0.5044, 0.6586, 0.1247], ["Mo", 0.6696, 0.158, 0.0615], ["Se", 0.3365, 0.8231, 0.9963], ["Se", 0.3378, 0.8236, 0.1256], ["Mo", 0.8366, 0.4907, 0.0624], ["Se", 0.5039, 0.1573, 0.9966], ["Se", 0.5022, 0.1569, 0.1259], ["Mo", 0.004, 0.8243, 0.061], ["Se", 0.6715, 0.4902, 0.9973], ["Se", 0.668, 0.4912, 0.1256], ["Mo", 0.0039, 0.3248, 0.0617], ["Se", 0.6703, 0.992, 0.9963], ["Se", 0.6692, 0.9909, 0.1243], ["Al", 0.9644, 0.4456, 0.465], ["Zr", 0.7024, 0.8078, 0.4377], ["Al", 0.819, 0.4407, 0.3585], ["O", 0.276, 0.4197, 0.6427], ["Al", 0.47, 0.7622, 0.3326], ["Zr", 0.2128, 0.3957, 0.4776], ["Zr", 0.4721, 0.9478, 0.4695], ["Zr", 0.838, 0.3167, 0.2549], ["O", 0.6708, 0.8538, 0.577], ["O", 0.4532, 0.6082, 0.7166], ["O", 0.0283, 0.8796, 0.7016], ["O", 0.6495, 0.3162, 0.3503], ["Zr", 0.2635, 0.9333, 0.352], ["Al", 0.5333, 0.4849, 0.8191], ["Zr", 0.3376, 0.7879, 0.66], ["O", 0.4692, 0.4626, 0.3261], ["O", 0.3569, 0.0978, 0.7316], ["O", 0.0502, 0.2738, 0.6098], ["O", 0.5261, 0.6092, 0.6024], ["Zr", 0.9392, 0.7015, 0.4153], ["O", 0.803, 0.5144, 0.7064], ["Al", 0.9401, 0.9402, 0.342], ["O", 0.1138, 0.1027, 0.783], ["O", 0.8837, 0.277, 0.4396], ["O", 0.7311, 0.8009, 0.6888], ["O", 0.1714, 0.3305, 0.3498], ["O", 0.6456, 0.5969, 0.7691], ["O", 0.2674, 0.1876, 0.6317], ["O", 0.3752, 0.4658, 0.8104], ["O", 0.1263, 0.3518, 0.7415], ["O", 0.1024, 0.9628, 0.3305], ["Al", 0.4882, 0.0608, 0.7381], ["Al", 0.3744, 0.9927, 0.5705], ["O", 0.3611, 0.7291, 0.4753], ["O", 0.648, 0.4928, 0.538], ["Al", 0.1833, 0.7129, 0.8302], ["O", 0.5741, 0.3124, 0.4607], ["O", 0.6738, 0.1507, 0.5144], ["O", 0.2797, 0.6604, 0.5913], ["Zr", 0.7191, 0.6937, 0.5617], ["Zr", 0.1016, 0.4231, 0.6642], ["O", 0.0822, 0.1147, 0.5517], ["O", 0.1066, 0.5431, 0.8045], ["O", 0.6504, 0.1773, 0.2581], ["O", 0.2958, 0.8843, 0.4279], ["Zr", 0.0926, 0.6182, 0.5542], ["Al", 0.8953, 0.8449, 0.6609], ["O", 0.7246, 0.0444, 0.7027], ["O", 0.5647, 0.3592, 0.7855], ["O", 0.5406, 0.7621, 0.2739], ["O", 0.0778, 0.6834, 0.4732], ["O", 0.5142, 0.3342, 0.2448], ["Al", 0.039, 0.1956, 0.7729], ["Al", 0.6965, 0.7855, 0.261], ["O", 0.4023, 0.8822, 0.7321], ["O", 0.1937, 0.8275, 0.555], ["O", 0.61, 0.0928, 0.4195], ["O", 0.3354, 0.6087, 0.3587], ["O", 0.9021, 0.3581, 0.3286], ["O", 0.486, 0.9216, 0.5544], ["Al", 0.1929, 0.8737, 0.4872], ["O", 0.6405, 0.9273, 0.4824], ["O", 0.0737, 0.0641, 0.2322], ["O", 0.8447, 0.5095, 0.24], ["Al", 0.7649, 0.1132, 0.4602], ["O", 0.3759, 0.4474, 0.4297], ["O", 0.8989, 0.3292, 0.6858], ["O", 0.2227, 0.6058, 0.7019], ["O", 0.5782, 0.042, 0.7934], ["O", 0.3664, 0.8367, 0.3399], ["O", 0.1071, 0.4723, 0.5157], ["O", 0.5174, 0.4091, 0.6792], ["O", 0.7838, 0.9525, 0.2303], ["O", 0.8806, 0.1345, 0.7951], ["O", 0.0261, 0.7873, 0.2475], ["O", 0.8542, 0.7214, 0.613], ["O", 0.6226, 0.8466, 0.7802], ["Zr", 0.6817, 0.3234, 0.542], ["Al", 0.6471, 0.4685, 0.7279], ["O", 0.7417, 0.333, 0.617], ["O", 0.8921, 0.9859, 0.6339], ["O", 0.1107, 0.4769, 0.4198], ["O", 0.3585, 0.0211, 0.5036], ["Al", 0.62, 0.7198, 0.7391], ["O", 0.8811, 0.4576, 0.5245], ["Zr", 0.553, 0.48, 0.4676], ["Zr", 0.2817, 0.5368, 0.7692], ["Al", 0.1344, 0.9725, 0.2614], ["O", 0.3084, 0.0222, 0.2726], ["Al", 0.4461, 0.5127, 0.6582], ["O", 0.5918, 0.8073, 0.3814], ["O", 0.5878, 0.5126, 0.882], ["Al", 0.9485, 0.0937, 0.2522], ["O", 0.0959, 0.2169, 0.4461], ["Al", 0.9377, 0.1123, 0.5866], ["O", 0.1542, 0.7088, 0.8958], ["O", 0.9362, 0.0874, 0.3229], ["Al", 0.5128, 0.4833, 0.261], ["O", 0.347, 0.9652, 0.6392], ["Al", 0.8628, 0.4563, 0.6585], ["Zr", 0.1611, 0.9733, 0.7544], ["O", 0.8521, 0.0369, 0.4261], ["O", 0.4908, 0.1781, 0.5824], ["Zr", 0.9957, 0.2469, 0.3794], ["Zr", 0.2359, 0.677, 0.407], ["Al", 0.6811, 0.0108, 0.5493], ["Zr", 0.4287, 0.1957, 0.654], ["Zr", 0.9917, 0.0252, 0.4842], ["O", 0.0225, 0.5449, 0.6277], ["O", 0.8538, 0.6019, 0.3377], ["Zr", 0.5004, 0.1969, 0.2891], ["O", 0.6839, 0.6239, 0.2474], ["Al", 0.2086, 0.2739, 0.593], ["O", 0.7097, 0.6178, 0.4315], ["O", 0.8585, 0.0903, 0.5248], ["Al", 0.4756, 0.8589, 0.7884], ["Zr", 0.4646, 0.7229, 0.5559], ["Al", 0.7262, 0.0319, 0.7697], ["O", 0.8363, 0.8327, 0.5052], ["O", 0.1689, 0.8395, 0.8], ["O", 0.4135, 0.1258, 0.3672], ["O", 0.5593, 0.6596, 0.4991], ["O", 0.8737, 0.4974, 0.4215], ["O", 0.8814, 0.8435, 0.3978], ["O", 0.4005, 0.5025, 0.2211], ["O", 0.3016, 0.372, 0.5374], ["O", 0.8454, 0.8215, 0.2944], ["Al", 0.5636, 0.2157, 0.4054], ["Al", 0.7065, 0.9266, 0.6488], ["Al", 0.8496, 0.6663, 0.2762], ["O", 0.5965, 0.1825, 0.6948], ["O", 0.7469, 0.0897, 0.6108], ["O", 0.0825, 0.9178, 0.4593], ["O", 0.516, 0.8276, 0.6472], ["Al", 0.339, 0.4551, 0.3605], ["O", 0.3435, 0.7183, 0.8161], ["O", 0.1042, 0.7339, 0.3716], ["O", 0.9393, 0.2348, 0.2329], ["Al", 0.7397, 0.1894, 0.6632], ["H", 0.4012, 0.5846, 0.2298], ["H", 0.7264, 0.979, 0.2125], ["H", 0.0569, 0.7437, 0.2236], ["H", 0.7806, 0.4931, 0.2121], ["H", 0.1538, 0.6365, 0.9148], ["H", 0.6811, 0.5494, 0.8903], ["H", 0.5918, 0.3033, 0.8035], ["H", 0.0179, 0.4915, 0.7899]]}, "structure_after_r2scan": {"lattice_angstrom": [[11.46, 0.0, 0.0], [-5.73, 9.924, 0.0], [0.0, 0.0, 25.646]], "sites_fractional": [["Mo", 0.1763, 0.6622, 0.0619], ["Se", 0.8428, 0.3306, 0.9982], ["Se", 0.8415, 0.3284, 0.128], ["Mo", 0.3427, 0.9948, 0.0614], ["Se", 0.0067, 0.6609, 0.9983], ["Se", 0.0113, 0.6638, 0.1269], ["Mo", 0.1765, 0.1622, 0.0615], ["Se", 0.8427, 0.8289, 0.9969], ["Se", 0.8429, 0.8296, 0.1267], ["Mo", 0.3434, 0.4952, 0.0621], ["Se", 0.0094, 0.1633, 0.997], ["Se", 0.0101, 0.1614, 0.1259], ["Mo", 0.5086, 0.8287, 0.0612], ["Se", 0.1757, 0.4947, 0.9976], ["Se", 0.1774, 0.4958, 0.1272], ["Mo", 0.5075, 0.3278, 0.062], ["Se", 0.1755, 0.9947, 0.9968], ["Se", 0.1775, 0.9958, 0.1265], ["Mo", 0.6762, 0.6632, 0.062], ["Se", 0.3429, 0.3291, 0.9967], ["Se", 0.3413, 0.3279, 0.1271], ["Mo", 0.8426, 0.9958, 0.0615], ["Se", 0.5094, 0.6618, 0.9967], ["Se", 0.5097, 0.6638, 0.1263], ["Mo", 0.6748, 0.1631, 0.0621], ["Se", 0.3423, 0.8283, 0.9967], ["Se", 0.343, 0.8288, 0.1267], ["Mo", 0.8421, 0.4957, 0.0635], ["Se", 0.509, 0.1626, 0.9969], ["Se", 0.5071, 0.1612, 0.1268], ["Mo", 0.0092, 0.8293, 0.0621], ["Se", 0.677, 0.4954, 0.9983], ["Se", 0.6729, 0.4951, 0.127], ["Mo", 0.0092, 0.3289, 0.0626], ["Se", 0.6757, 0.9969, 0.9968], ["Se", 0.6743, 0.9956, 0.1254], ["Al", 0.9627, 0.4417, 0.4645], ["Zr", 0.7006, 0.8058, 0.4371], ["Al", 0.8193, 0.4413, 0.3577], ["O", 0.2741, 0.4182, 0.6427], ["Al", 0.4683, 0.761, 0.3324], ["Zr", 0.2098, 0.3912, 0.4768], ["Zr", 0.4712, 0.9495, 0.4699], ["Zr", 0.8385, 0.3173, 0.2534], ["O", 0.668, 0.8521, 0.5765], ["O", 0.4524, 0.6087, 0.7157], ["O", 0.0273, 0.8783, 0.7007], ["O", 0.6504, 0.3145, 0.3495], ["Zr", 0.2617, 0.9317, 0.3523], ["Al", 0.5318, 0.4837, 0.8187], ["Zr", 0.3381, 0.7872, 0.6592], ["O", 0.4738, 0.4653, 0.3273], ["O", 0.3565, 0.0976, 0.7308], ["O", 0.0475, 0.2723, 0.6098], ["O", 0.523, 0.6075, 0.6013], ["Zr", 0.9384, 0.7005, 0.4156], ["O", 0.8019, 0.5147, 0.7057], ["Al", 0.9392, 0.9394, 0.3422], ["O", 0.1149, 0.1026, 0.7814], ["O", 0.8831, 0.2734, 0.4393], ["O", 0.7306, 0.8, 0.6882], ["O", 0.1735, 0.3318, 0.3488], ["O", 0.6439, 0.5968, 0.7687], ["O", 0.2658, 0.1866, 0.6308], ["O", 0.3737, 0.4651, 0.8092], ["O", 0.1248, 0.351, 0.7408], ["O", 0.1012, 0.9614, 0.3306], ["Al", 0.4868, 0.0589, 0.7366], ["Al", 0.3724, 0.9922, 0.5708], ["O", 0.3594, 0.7276, 0.4759], ["O", 0.6469, 0.4909, 0.5374], ["Al", 0.183, 0.7112, 0.83], ["O", 0.5745, 0.3109, 0.4598], ["O", 0.6695, 0.1472, 0.5138], ["O", 0.2793, 0.6578, 0.5903], ["Zr", 0.7165, 0.6922, 0.5613], ["Zr", 0.1004, 0.4228, 0.6637], ["O", 0.0806, 0.1162, 0.5503], ["O", 0.1054, 0.5419, 0.8041], ["O", 0.6521, 0.1759, 0.2576], ["O", 0.2942, 0.8827, 0.4286], ["Zr", 0.0929, 0.6169, 0.5533], ["Al", 0.8943, 0.8441, 0.66], ["O", 0.7261, 0.0456, 0.7024], ["O", 0.566, 0.3608, 0.7849], ["O", 0.5385, 0.7611, 0.2735], ["O", 0.0768, 0.6824, 0.4737], ["O", 0.5141, 0.3324, 0.2458], ["Al", 0.0388, 0.1947, 0.7722], ["Al", 0.6951, 0.7852, 0.2612], ["O", 0.3997, 0.8807, 0.7317], ["O", 0.1942, 0.8267, 0.5552], ["O", 0.6086, 0.0903, 0.419], ["O", 0.3353, 0.6078, 0.3593], ["O", 0.903, 0.3589, 0.328], ["O", 0.4833, 0.9205, 0.5546], ["Al", 0.1913, 0.873, 0.4876], ["O", 0.635, 0.9228, 0.4827], ["O", 0.0709, 0.0612, 0.2331], ["O", 0.8407, 0.5091, 0.241], ["Al", 0.7628, 0.1102, 0.4601], ["O", 0.3738, 0.4441, 0.4296], ["O", 0.8977, 0.3303, 0.6853], ["O", 0.2228, 0.6048, 0.7009], ["O", 0.5767, 0.0416, 0.7922], ["O", 0.3652, 0.835, 0.3408], ["O", 0.1055, 0.4696, 0.5147], ["O", 0.5168, 0.4101, 0.6785], ["O", 0.7805, 0.9541, 0.2322], ["O", 0.8809, 0.1331, 0.7951], ["O", 0.0246, 0.7853, 0.248], ["O", 0.8528, 0.7203, 0.6122], ["O", 0.622, 0.8472, 0.7792], ["Zr", 0.6804, 0.3225, 0.5415], ["Al", 0.6464, 0.469, 0.7276], ["O", 0.7411, 0.333, 0.6164], ["O", 0.891, 0.9849, 0.6329], ["O", 0.1091, 0.4746, 0.4188], ["O", 0.3565, 0.0217, 0.5038], ["Al", 0.6187, 0.7196, 0.7385], ["O", 0.8793, 0.454, 0.5239], ["Zr", 0.5519, 0.4778, 0.4668], ["Zr", 0.2802, 0.5362, 0.7687], ["Al", 0.1331, 0.9699, 0.2612], ["O", 0.307, 0.0186, 0.273], ["Al", 0.4444, 0.5128, 0.6576], ["O", 0.5909, 0.8051, 0.3807], ["O", 0.5814, 0.5085, 0.882], ["Al", 0.9474, 0.0934, 0.2527], ["O", 0.0927, 0.2138, 0.4441], ["Al", 0.9352, 0.1115, 0.5857], ["O", 0.1561, 0.7078, 0.8957], ["O", 0.9357, 0.0874, 0.3237], ["Al", 0.513, 0.4821, 0.2616], ["O", 0.3458, 0.9648, 0.6394], ["Al", 0.862, 0.4573, 0.6577], ["Zr", 0.1606, 0.9709, 0.7537], ["O", 0.8454, 0.0289, 0.427], ["O", 0.4898, 0.1771, 0.5826], ["Zr", 0.9969, 0.2517, 0.3771], ["Zr", 0.2361, 0.6764, 0.4071], ["Al", 0.6777, 0.0087, 0.5493], ["Zr", 0.4276, 0.1963, 0.6537], ["Zr", 0.9884, 0.0236, 0.4832], ["O", 0.0217, 0.5445, 0.6267], ["O", 0.8534, 0.6029, 0.3382], ["Zr", 0.4998, 0.1926, 0.2885], ["O", 0.6823, 0.6237, 0.2476], ["Al", 0.2066, 0.2739, 0.5927], ["O", 0.7095, 0.6151, 0.4315], ["O", 0.8549, 0.0877, 0.5241], ["Al", 0.4744, 0.8586, 0.7879], ["Zr", 0.4622, 0.7207, 0.5537], ["Al", 0.7257, 0.0326, 0.7696], ["O", 0.8338, 0.8295, 0.5048], ["O", 0.1694, 0.8387, 0.7996], ["O", 0.4135, 0.1243, 0.367], ["O", 0.558, 0.6571, 0.4982], ["O", 0.8748, 0.496, 0.4209], ["O", 0.8802, 0.8418, 0.3977], ["O", 0.3969, 0.4978, 0.2229], ["O", 0.2997, 0.3732, 0.5373], ["O", 0.844, 0.8212, 0.2946], ["Al", 0.5641, 0.2144, 0.4045], ["Al", 0.7063, 0.9267, 0.6488], ["Al", 0.8482, 0.6657, 0.2762], ["O", 0.5952, 0.1814, 0.6936], ["O", 0.7462, 0.0893, 0.6104], ["O", 0.0798, 0.9149, 0.4591], ["O", 0.5175, 0.8298, 0.6481], ["Al", 0.3409, 0.4555, 0.3604], ["O", 0.3427, 0.7172, 0.8149], ["O", 0.1041, 0.7332, 0.3719], ["O", 0.9403, 0.2351, 0.2336], ["Al", 0.7396, 0.1897, 0.6627], ["H", 0.4011, 0.5825, 0.2298], ["H", 0.719, 0.9828, 0.2197], ["H", 0.0527, 0.7423, 0.2224], ["H", 0.7748, 0.4916, 0.2136], ["H", 0.1576, 0.6368, 0.915], ["H", 0.6702, 0.534, 0.8938], ["H", 0.5842, 0.2975, 0.802], ["H", 0.0156, 0.4881, 0.7908]]}, "definitions": "The barrier for holes is the channel's valence edge less the insulator's, and that for electrons is the insulator's conduction edge less the channel's. By our own rule, the glass's valence edge passes over one filled level for every 20 anions, which in oxides usually puts it 0.2 to 0.7 eV under the highest, and with nitrogen can put it further. Its conduction edge passes over up to as many empty levels that are spread over fewer than ten atoms.", "run_times": ["r²SCAN and HSE06 on the channel in our DFT code, 2 runs (3 to 12 atoms): 10 to 58 s each on 16 vCPUs (AMD EPYC).", "melt, quench and vibrations of the glass with PET-MAD, 6 runs (108 atoms): 985 to 3,198 s each on 4 vCPUs (AMD EPYC, Intel Xeon).", "r²SCAN relaxation of the glass in our DFT code, 6 runs (108 atoms): 69 to 282 s each on 16 vCPUs (AMD EPYC, Intel Xeon).", "levels of the glass in our DFT code, once with HSE06 and twice with dielectric-dependent PBE0, 6 runs (108 atoms): 236 to 320 s each on 16 vCPUs (AMD EPYC).", "melt and quench of the film with PET-MAD, 16 runs (147 atoms): 2,376 to 3,524 s each on 4 vCPUs (AMD EPYC).", "relaxation of the sheet on the film with PET-MAD and D3, 16 runs (183 atoms): 466 to 1,079 s each on 4 vCPUs (AMD EPYC).", "r²SCAN+rVV10 relaxation of the stack in our DFT code, 16 runs (183 atoms): 92 to 202 s each on 16 vCPUs (AMD EPYC, Intel Xeon)."]}